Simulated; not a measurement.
{"formula": "Be2MnF6", "space_group": "C2/c", "property": "magnetic ground state among collinear orders", "method": {"name": "r²SCAN+U (U = 1.7 eV on Mn)", "program": "dft", "known_error": "On oxides and halides with a U in our tests, it told rightly whether a magnet has a net moment or is an antiferromagnet in 158 of 184, missed measured ordered moments by 0.3 μB on average, and gave an order to 10 of 11 that really have none. Its competing phases and elements may have used any of our builds. Put on one zero, their energies agreed within 0.13 meV per atom in nine of ten, but about one magnetic run in fifty ended in another state."}, "notes": ["The moments are spins alone, and a site's is that within a sphere whose radius is about 0.4 of its atom's shortest bond.", "A label such as F1 counts that element's sites, in the structure's order.", "In our tests on five chlorides and bromides, the gap in r²SCAN with a U was up to 1.5 eV too narrow. We have tested no fluoride, whose gap may be several eV too narrow."], "caution": "Some of these results are doubtful; see the notes after them.", "structure": {"cell": {"a": 9.709, "b": 9.009, "c": 5.148, "beta": 108.54}, "sites": [["Be", "8f", 0.2021, 0.0791, 0.2297], ["Mn", "4e", 0, 0.3782, 0.25], ["F", "8f", 0.1263, 0.4338, 0.6612], ["F", "8f", 0.1474, 0.0072, 0.4554], ["F", "8f", 0.1535, 0.2404, 0.1927]], "relaxed_in": "r²SCAN+U (U = 1.7 eV on Mn)", "starting_structure": "a calculated one from the Alexandria database"}, "values": {"magnetic_order": "ferromagnetic", "kind_of_order_is_decided_in_this_method": false, "net_moment_μB_per_formula_unit": 5.0, "magnetisation_T": 0.55, "site_moments_μB": {"Mn": 4.19, "F1": 0.04}, "list_of_orders": [{"order": "spins opposed in none of the Mn–Mn pairs at 3.38 Å and all at 5.25 Å", "energy_meV_per_magnetic_atom": -0.1}, {"order": "spins opposed in none of the Mn–Mn pairs at 3.38 Å and half at 5.25 Å", "energy_meV_per_magnetic_atom": -0.1}, {"order": "parallel spins", "energy_meV_per_magnetic_atom": 0}, {"order": "spins opposed in half of the Mn–Mn pairs at 3.38 Å and half at 5.25 Å", "energy_meV_per_magnetic_atom": 0.5}, {"order": "spins opposed in all of the Mn–Mn pairs at 3.38 Å and none at 5.25 Å", "energy_meV_per_magnetic_atom": 1.0}]}, "ground_state": {"method": "r²SCAN+U", "program": "dft", "energy_above_hull_meV_per_atom": 18}, "notes_on_the_results": {"notes": ["By their coarse meshes of k-points, the list's energies can be several meV off.", "The magnetic order is undecided, since the lowest states are too close to rank with confidence. One of them has opposed spins and no net moment, and the values are for another.", "No state is clearly lower than this one, of those found from ten collinear starts. The list's distances and energies, per Mn, are from rougher runs with fewer k-points, on the structure relaxed from parallel spins. With the full k-points, and relaxed only where that promised a gain, the best other state lies 0.1 meV per Mn lower. That is so slight that parallel spins are shown by convention. The gap depends on the order: in r²SCAN+U and on the same k-points, another state, with opposed spins and no net moment, has a gap that is 0.35 eV wider. In the rougher runs, an opposed order at +1.0 meV per Mn has a gap in r²SCAN+U that is 0.48 eV wider than parallel spins'. The list leaves out further states, from +0.5 up."]}}